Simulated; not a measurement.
{"formula": "Cu2ZnSnTe3Se", "space_group": "Cm", "property": "Bader charges", "method": {"name": "r²SCAN+rVV10, with Bader's analysis of the density", "program": "our DFT code", "known_error": "In our tests on over 100 crystals, our DFT code's and VASP's mean charges of an element differed by 0.01 e in the median, and by about 0.3 e at most, in perchlorates, where our DFT code's match a calculation with all the electrons."}, "notes": ["A Bader charge is not an oxidation state: in a salt it's usually smaller, and in an alloy it also counts how the atoms share the space.", "Our own script averages the atoms' charges, and gives any maximum of the density on a bond between two like atoms of a non-metal or metalloid to those atoms.", "Electrons between the atoms, as in an electride, count as an atom's unless the density has a maximum there.", "The values leave out spin–orbit coupling.", "The remaining notes are on the crystal's structure and ground state.", "r²SCAN+rVV10 puts Cu's and Ag's filled d levels too high, so such a compound's gap is typically 0.6 to 1.1 eV too narrow, and can close."], "values": {"mean_charges_e": {"Cu": 0.26, "Zn": 0.62, "Sn": 0.87, "Te": -0.44, "Se": -0.71}, "mean_basin_volumes_Å3": {"Cu": 16.5, "Zn": 16.6, "Sn": 25.1, "Te": 36.6, "Se": 29.9}}, "structure": {"cell": {"a": 8.444, "b": 8.486, "c": 7.312, "beta": 125.16}, "sites": [["Cu", "4b", 0, 0.2371, 0], ["Zn", "2a", 0.48, 0, 0.4782], ["Sn", "2a", 0.0043, 0, 0.483], ["Te", "2a", 0.5993, 0, 0.2122], ["Te", "4b", 0.1306, 0.2619, 0.7618], ["Se", "2a", 0.1218, 0, 0.2209]], "relaxed_in": "r²SCAN+rVV10", "starting_structure": "a calculated one from the Open Quantum Materials Database"}, "ground_state": {"method": "r²SCAN+rVV10", "program": "our DFT code", "energy_above_hull_meV_per_atom": 42, "magnetic_order": "none"}, "run_times": {"this_property": ["Our DFT code, r²SCAN+rVV10 single point with Bader charges (8 atoms, 420 k-points): 22 s on 16 vCPUs (AMD EPYC)."]}}